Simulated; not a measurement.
{"formula": "Cu2ZnSiSe2S2", "space_group": "C2", "property": "point defect", "of": {"defect": "S vacancy"}, "method": {"name": "HSE06 supercell at one k-point, with the atoms held where r²SCAN left them after a search in PBEsol, and corrected for its size", "program": "VASP 6.6.1, with our DFT code for the band gap and the permittivities, and pydefect 0.10.1 for the correction", "known_error": "Seven anion vacancies' levels were 0.5 eV from measured ones on average."}, "notes": ["Charges from +2 to −2 were calculated, in a supercell of 48 atoms whose images lie 10.1 Å apart. There, at one mean-value k-point, away from Γ, VASP relaxed 15 defect structures with PBEsol, and then, with r²SCAN, the best at each charge that the defect held. A relaxation stops, often at its first step in the second functional, once it is predicted to gain under 4 meV more in the first or 8 meV in the second, and that gain is counted. One that runs out of steps may have up to 50 meV left. The size correction (after Kumagai and Oba) uses a static permittivity of 9.2 to 10.2 by axis.", "Only the nearest neighbours are listed, so longer bonds may be left out.", "The remaining notes are on the crystal's structure and ground state.", "r²SCAN puts Cu's and Ag's filled d levels too high, so such a compound's gap is typically 0.6 to 1.1 eV too narrow, and can close."], "caution": "Some of these results are doubtful; see the notes after them.", "values": {"host_band_gap_eV": 2.06, "stable_charges": null, "transition_levels": [{"charges": "+2/0", "above_valence_band_eV": null, "below_conduction_band_eV": null}, {"charges": "0/-1", "above_valence_band_eV": null, "below_conduction_band_eV": null}, {"charges": "-1/-2", "above_valence_band_eV": null, "below_conduction_band_eV": null}]}, "structure": {"cell": {"a": 12.006, "b": 5.363, "c": 5.373, "beta": 116.04}, "sites": [["Cu", "4c", 0.2502, 0, 0.2811], ["Zn", "2a", 0, 0.4911, 0], ["Si", "2b", 0, 0.0148, 0.5], ["Se", "4c", 0.1277, 0.7682, 0.8631], ["S", "4c", 0.1204, 0.2381, 0.3859]], "relaxed_in": "r²SCAN", "starting_structure": "a calculated one from the Open Quantum Materials Database"}, "ground_state": {"method": "r²SCAN", "program": "our DFT code", "energy_above_hull_meV_per_atom": 10, "magnetic_order": "none"}, "notes_on_the_results": {"notes": ["VASP then ran HSE06 on four of the defect's structures and on the perfect cell, with the atoms held. Those are the states that were stable in r²SCAN or might become so, and the hybrid hasn't tested any other charge. The valence-band top is the perfect cell's highest level, moved by r²SCAN's step from its k-point to the true top, and the gap of 2.1 eV is HSE06's by our DFT code.", "As the Fermi level rises through the gap, the defect's charge seems to go from +2 to 0, then −1, then −2. (+2/0) isn't settled: at a charge of +1, not every starting structure settled in the search for a distortion that traps its electron. Whatever that state's energy, the charges +2 and 0 cross 0.10 eV above the valence-band top and 1.95 eV below the conduction-band bottom. The charge of 0 may not be stable at all, since the state at a charge of +1 may lie lower. (0/−1) isn't settled, and came out 1.38 eV above the valence-band top and 0.68 eV below the conduction-band bottom. (−1/−2) isn't settled, and came out 1.86 eV above the valence-band top and 0.20 eV below the conduction-band bottom.", "Counting from the valence-band top, the study from r²SCAN's energies, in the same gap, has (+2/0) unsettled at 0.13 eV; (0/−1) at 1.37 eV; (−1/−2) at 1.83 eV. Not all of that study's levels are settled.", "At a charge of +2, its nearest Si (at first 2.16 Å away) moves about 0.4 Å outwards, its 2 nearest Cu (at first 2.27 Å away) move about 0.6 Å outwards, and its nearest Zn (at first 2.37 Å away) moves about 0.75 Å outwards. At a charge of 0, one Cu atom nearby moves 1.0 Å towards the site, and then has 1 Cu at 2.42 Å, 2 Se at 2.54 to 2.66 Å, 1 Si at 2.56 Å and 1 Zn at 2.63 Å, while one other Cu atom moves 0.8 Å towards the site. At a charge of −1, with one unpaired electron and 59% of the atoms' spin on one Zn, two Cu and one Si, one Cu atom nearby moves 1.2 Å towards the site, and then has 1 Cu at 2.36 Å, 2 Se at 2.48 to 2.79 Å, 1 Zn at 2.49 Å and 1 Si at 2.57 Å, while one other Cu atom moves 1.1 Å towards the site. At a charge of −2, one Cu atom nearby moves 1.3 Å towards the site, and then has 1 Cu at 2.31 Å, 1 Zn at 2.39 Å, 1 Se at 2.45 Å and 1 Si at 2.50 Å, while one other Cu atom moves 1.3 Å towards the site.", "That near the conduction-band bottom, and at so high a charge, (−1/−2) may not lie in the gap at all, given the error of the correction for the cell's size. Not every starting structure settled in the search for a distortion that traps an electron at a charge of +2, so a lower state at a charge of +1 may have been missed."]}, "run_times": {"this_property": ["Our DFT code, r²SCAN single point (8 atoms, 60 k-points): 18 s on 4 vCPUs (AMD EPYC 7R13).", "Our DFT code, HSE06 single point with band energies (8 atoms, 5×5×5 k-mesh, bands at 2 k-points): 68 s on 16 vCPUs (AMD EPYC).", "Our DFT code, r²SCAN single point with band energies (8 atoms, 128 k-points, bands at 4 k-points): 18 s on 4 vCPUs (Intel Xeon 6975P-C).", "Our DFT code, r²SCAN DFPT Γ-point phonons, permittivity and Born charges with their ground state (8 atoms, 128 k-points, further k-points of its own for the field's response): 6 s on one H100 GPU.", "pydefect, finite-size charge corrections, 17 runs: 2 to 3 s each on 4 vCPUs, summing to 37 s.", "Its runs, timed or not, include those on the perfect crystal, and the semilocal search for the defect's structures."]}}